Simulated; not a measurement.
{"formula": "FeSiO3", "space_group": "Pbca", "property": "the elastic constants, and the bulk, shear and Young's moduli", "method": {"name": "small strains, starting from the crystal as relaxed in r²SCAN+rVV10", "program": "our DFT code", "run_in": "r²SCAN+rVV10", "as_run": ["Our DFT code strained the relaxed crystal, in r²SCAN+rVV10."], "by_quantity": ["bulk modulus: r²SCAN+rVV10, Hill's mean"], "in_general": "The cell is strained slightly along each independent direction, its atoms are relaxed, and the elastic constants are read from the stresses, in the ground state's own method and magnetic order. The moduli are Hill's means for a dense polycrystal at 0 K. They say how a perfect crystal gives at first, and nothing of when it yields or breaks. Our DFT code, VASP or ABINIT gives the forces and stresses, and our own scripts fit the constants to them. Outside our DFT code they also relax the atoms, and they correct VASP's stress for its cutoff."}, "notes": ["Our DFT code strained the relaxed crystal, in r²SCAN+rVV10."], "structure": {"cell": {"a": 5.204, "b": 18.5, "c": 8.947}, "sites": [["Fe", "8c", 0.1336, 0.1249, 0.1593], ["Fe", "8c", 0.1271, 0.1223, 0.5075], ["Si", "8c", 0.0489, 0.7244, 0.6594], ["Si", "8c", 0.2103, 0.0267, 0.8338], ["O", "8c", 0.0377, 0.6886, 0.1589], ["O", "8c", 0.0529, 0.6852, 0.4989], ["O", "8c", 0.0884, 0.5528, 0.7], ["O", "8c", 0.1807, 0.1943, 0.7326], ["O", "8c", 0.1902, 0.5651, 0.9834], ["O", "8c", 0.2117, 0.5612, 0.3317]], "relaxed_in": "r²SCAN+rVV10", "starting_structure": "a measured one from the Crystallography Open Database"}, "values": {"bulk_modulus_in_GPa": 102, "shear_modulus_in_GPa": 54, "Young's_modulus_in_GPa": 138}, "notes_on_the_results": {"notes": ["Elastic constants in GPa (atoms relaxed under strains of about 1%, x along a and y in the plane of a and b): C₁₁ = 167, C₁₂ = 74.6, C₁₃ = 45.1, C₂₂ = 210, C₂₃ = 99.2, C₃₃ = 139, C₄₄ = 57.4, C₅₅ = 63.1, C₆₆ = 60.2.", "A polycrystal, by Hill's mean: bulk modulus 102 GPa, shear modulus 54.4 GPa, Young's modulus 138 GPa, Poisson's ratio 0.27."]}, "run_times": {"this_calculation": ["Our DFT code, r²SCAN+rVV10 relaxation in a fixed cell for the elastic constants, 7 runs (80 atoms, 64 k-points, spin-polarised): from 8.9 min (2 steps) to 21 min (6 steps) on 16 vCPUs, summing to 1.7 h.", "Our DFT code, r²SCAN+rVV10 single point for the elastic constants (80 atoms, 64 k-points, spin-polarised): 2.8 min on 16 vCPUs (Intel Xeon).", "Together these used 27 vCPU-hours."]}}